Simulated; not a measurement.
{"formula": "CaAu4Zn2Sn", "space_group": "R-3m", "property": "plasma frequency and Fermi velocity", "method": {"name": "r²SCAN", "program": "The DFT code and BoltzTraP2 26.3.1", "known_error": "In our tests on 28 metals, its plasma frequencies missed the measured ones by 13% in the median and were mostly too high, most of all in the magnets Fe and FeSn, at 1.7 and 2.6 times the measured."}, "notes": ["BoltzTraP2 interpolated the bands from 438 irreducible k-points. The sums over the Fermi surface are at 300 K, without spin–orbit coupling. The plasma frequency is Drude's, unscreened. All electrons are taken to have one mean free path λ, which isn't calculated. Correlations that make electrons heavier are left out."], "values": {"plasma_frequency_eV": 5.7, "rms_fermi_velocity_1e5_m_per_s": 8.13, "resistivity_times_mean_free_path_1e-16_ohm_m2": 13.4, "lowest_plasma_frequency_eV": 4.01, "highest_plasma_frequency_eV": 6.38, "resistivity_times_mean_free_path_along_best_axis_1e-16_ohm_m2": 11.4, "resistivity_times_mean_free_path_along_worst_axis_1e-16_ohm_m2": 20.3}, "structure": {"cell": {"a": 4.368, "c": 29.508}, "sites": [["Ca", "3a", 0, 0, 0], ["Au", "6c", 0, 0, 0.1158], ["Au", "6c", 0, 0, 0.3953], ["Zn", "6c", 0, 0, 0.2554], ["Sn", "3b", 0, 0, 0.5]], "relaxed_in": "r²SCAN", "starting_structure": "a calculated one from the Alexandria database"}, "ground_state": {"method": "r²SCAN", "program": "dft", "energy_above_hull_meV_per_atom": 93, "magnetic_order": "none"}, "notes_on_the_results": {"notes": ["The plasma frequency is 6.38 eV in the ab plane and 4.01 along c, with a root mean square of 5.70. On their own k-mesh, these sums have 0.38 states per eV and atom at the Fermi level.", "The resistivity times λ is 11.4 × 10⁻¹⁶ Ω m² in the ab plane and 20.3 along c, with a harmonic mean of 13.4."]}, "run_times": {"this_property": ["r²SCAN single point with band energies (8 atoms, 338 k-points, bands at 66 k-points): 22 s on 4 vCPUs (AMD EPYC).", "r²SCAN single point with band energies, 4 runs (8 atoms, 338 k-points): from 6 s (bands at 144 k-points) to 20 s (bands at 320 k-points) on 16 vCPUs, summing to 61 s.", "BoltzTraP2, band interpolation and Boltzmann transport, 3 runs (8 atoms, 6 bands): from 12 s (144 irreducible k-points) to 14 s (438 irreducible k-points) on 4 vCPUs (Intel Xeon), summing to 39 s.", "Together these used 20 vCPU-minutes."]}}